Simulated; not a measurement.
{"formula": "HoH3", "space_group": "P-3c1", "property": "orbital make-up of the electronic states", "method": {"name": "r²SCAN, with Löwdin's projections of the states", "program": "our DFT code", "known_error": "In our tests on 61 crystals, our DFT code and VASP agreed within 0.05 eV on a centre and 1 point on a share nine times in ten, but another choice of orbitals often changes a share by 10 to 60% of itself, and typically moves a centre by 0.1 eV, or by 0.3 for an early metal's d and 0.7 for a metal's p."}, "notes": ["Our DFT code projects the states on free atoms' orbitals, made orthogonal by Löwdin's method, and our own script averages over energy, so counts and shares are approximate.", "A shell's centre is the mean energy of the middle 80% of its filled states, over all its element's atoms, and its marks are the means around their 10% and 90% points. Its count includes its share of the bonds, so a formally empty shell has one too.", "Energies are from the Fermi level, and states are counted down to −12 eV, or −17 for Ho 5d. A shell may have gaps between its marks, so its centre is a mean and needn't be a level. Weight in a distant band can pull a mark far out, and the centre too.", "Densities of states are of both spins, and are converged to about 5%, except beside narrow peaks and in dips. Those at the Fermi level are averaged over about 0.1 eV, so beside a steep edge they take in its tail.", "The rest of the states lies in shells that aren't named, such as most elements' outer s, or in no orbital, as between the atoms. Most metals' empty p shells aren't projected on, so their neighbours' counts and shares take in part of that weight.", "The d shell of Ho is wide enough to take in part of the neighbours' states, so its weight in the filled states and at the Fermi level can be too high.", "The remaining notes are on the crystal's structure and ground state.", "Ho is calculated as trivalent, with its 4f electrons held in the core, so their moment and levels are left out. Its PAW file is pslibrary's, regenerated with an added f projector that was set by agreement with VASP."], "caution": "The crystal's structure or ground state is in some doubt; see the notes after the results.", "values": {"filled_shells": {"Ho 5d": {"electrons_per_atom": 2.0, "centre_eV": -3.88, "lower_mark_eV": -5.5, "upper_mark_eV": -2.5}, "H 1s": {"electrons_per_atom": 1.2, "centre_eV": -4.17, "lower_mark_eV": -6.5, "upper_mark_eV": -2.5}}, "states_at_the_fermi_level_per_eV_per_atom": 0.006, "mean_states_per_eV_per_atom_in_ranges_from_the_fermi_level": {"−1.5 to 0 eV": 0.021, "−0.3 to 0 eV": 0.005, "0 to 0.3 eV": 0.007, "0 to 1.5 eV": 0.037}, "shares_at_the_fermi_level_percent": {"Ho 5d": 57, "H 1s": 41, "the rest": 2}, "states_at_the_fermi_level_per_eV_per_atom_of_its_element": {"Ho 5d": 0.013, "H 1s": 0.003}}, "structure": {"cell": {"a": 6.264, "c": 6.54}, "sites": [["Ho", "6f", 0.3373, 0, 0.25], ["H", "2a", 0, 0, 0.25], ["H", "4d", "1/3", "2/3", 0.1877], ["H", "12g", 0.0317, 0.3526, 0.9092]], "relaxed_in": "r²SCAN", "starting_structure": "a measured one, of the deuterated compound, from the Crystallography Open Database"}, "ground_state": {"method": "r²SCAN", "program": "our DFT code", "energy_above_hull_meV_per_atom": 0, "magnetic_order_without_4f_moments": "none"}, "notes_on_the_results": {"notes": ["Within 1.5 eV of the Fermi level the density of states, per eV and atom and averaged over about 0.1 eV, is highest (0.09) at the upper end of that range. Within 1.5 eV of the Fermi level it is lowest (0.004) at −0.05 eV.", "The remaining notes are on the crystal's structure and ground state.", "The ground state's bands, in r²SCAN, touch or overlap only slightly, and that functional can close a real gap."]}, "run_times": {"this_property": ["Our DFT code, r²SCAN single point with density of states (24 atoms, 294 k-points, 1,440-point k-mesh for the density of states): 15 s on 16 vCPUs (AMD EPYC)."]}}